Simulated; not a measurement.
{"step": "cyclo[C(CH2CH3)(SiH2)CHCHCHCH]* → (EtCp)* + SiH2*", "abbreviations": {"EtCp": "ethylcyclopentadienyl, C7H9"}, "face": "CoSi₂(111)", "about": "Part of a network of reactions for the thermal atomic layer deposition of CoSi2 on itself. The slab was cut from the crystal at rev-vdW-DF2's lattice (a = 5.349 Å), and is 10.7 Å thick, with its lowest 50% of atoms held and Si outermost. In rev-vdW-DF2 it had the lowest surface energy of 18 endings of 9 low-index faces that aren't polar, each in its smallest cell, at chemical potentials midway between those of the film's equilibria with its two neighbouring solids. In rev-vdW-DF2's tests of this slab with Cl, CO and an adatom, a finer k-mesh than the energies' moved an energy of adsorption by up to 0.02 eV (1.6%), a wider cell (where the site was the same) by 0.01 eV (1.2%), and more held layers by 0.09 eV (7.5%), where the percentages are of those energies' mean size.", "method": "Plane-wave PAW DFT in our DFT code. rev-vdW-DF2 made the structures and vibrations, from starts that learned potentials proposed, and r²SCAN+rVV10, optB88-vdW and RPBE are single points on those structures. optB88-vdW is close kin to rev-vdW-DF2, so their agreement shows little, and RPBE has no dispersion, so it binds large fragments too weakly. A star marks what is adsorbed. Each fragment is alone in its cell on a clean face, where a film that grows is crowded and rough. Energies are electronic, with no zero-point energy unless they say so. The slab is Co36Si72, with its lowest 54 atoms held, in a cell of 1.12 nm² by 30 Å, with a dipole correction. Its k-mesh is 2×2 shifted for structures and 3×3 shifted for energies, which are extrapolated from a Gaussian smearing of 0.2 eV. Each energy had a search for lower electronic states. rev-vdW-DF2's also tested for a magnet, and the other methods have spin only where it found one. Wavenumbers are with the slab held still, so by the reduced mass the stretch of a bond to one of its atoms is too low, by up to about half where that atom is much the lighter. Reactants and products are each at their lowest found, and apart, from runs that aren't among those timed here. Atoms count as bonded within 1.22 times the sum of their covalent radii plus 0.1 Å, and hollows of different stacking aren't told apart.", "search": "The learned potential PET-MAD began 18 scans and 40 guesses with the bonds half made, and refined the lowest, which it also tried at 24 other places. Another learned potential climbed from 32 copies of the lowest tops. DFT tried 3 of the lowest paths, and a lower one may exist. Moves between sites and conformers are taken to be faster than the step. One calculator jumped between all these structures, which is the likely cause of any warning on its trajectory's energy.", "known_errors": ["Against 15 barriers of small molecules on Ru, Rh, Ir and NiAl, derived from measurements (three are those of functionals that match molecular beams, one of them RPBE), the mean absolute error was 0.41 eV (46% of the mean size) in rev-vdW-DF2, 0.50 (55%) in r²SCAN+rVV10, 0.35 (39%) in optB88-vdW and 0.16 (18%) in RPBE. On average rev-vdW-DF2 put the 7 from the gas 0.56 eV (77%) too low, the 5 splittings on the surface 0.29 eV (31%) too low and the 3 recombinations 0.28 eV (22%) too high. In rev-vdW-DF2, 29 differences between them of over 0.2 eV (0.87 on average) were 58% off, and 86% had the right sign. So rev-vdW-DF2 missed our pass mark (0.2 eV and 25%, with differences under 50% off and 85% right in sign). RPBE met it. Trends between faces are barely tested. No measured case had a halogen, a precursor or a large ligand, or was on Mo or a silicide.", "A random 162 steps were searched again on PET-MAD alone, about three times as hard and from another seed. In rev-vdW-DF2 its top was over 0.1 eV lower (about 14% of a typical barrier) in 24, and that much higher in 11. Only 10 of the lower ones were converged saddles that lead to the products, and those were at most 0.5 eV lower.", "As a test of the program alone, VASP made r²SCAN+rVV10 single points on the same structures for 1099 steps of smaller fragments without spin. Its barriers differed from our DFT code's by a mean 0.004 eV (0.6% of their mean size), and by at most 0.03."], "outcome": "The top is a saddle that was converged on DFT's forces, with a negative curvature along its mode. DFT relaxations from its two sides gave the structures before and after it. Those could stop at 0.05 eV/Å, so either may be a shelf and no true minimum.", "top_above_the_reactants_eV": {"rev-vdW-DF2": 0.45, "r²SCAN+rVV10": 0.46, "optB88-vdW": 0.44, "RPBE": 0.5, "range": "0.06 eV, 13% of their mean size (0.02 eV without RPBE)"}, "reaction_energy_eV": {"rev-vdW-DF2": -0.39, "r²SCAN+rVV10": -0.48, "optB88-vdW": -0.39, "RPBE": -0.41, "range": "0.09 eV, 22% of their mean size (0.09 eV without RPBE)", "signs": "agree"}, "rates": {"about": "By transition-state theory, at kT/h over the highest in free energy of the top and the two sides, with no tunnelling, diffusion or count of equivalent paths. Where two fragments meet, a constant is per site, and is to be multiplied by both coverages. The adsorbate's atoms vibrate harmonically on a rigid slab, with imaginary modes and those under 50 cm⁻¹ raised to that, which understates the entropy of what is loosely bound.", "°C": [200, 300, 400], "forward": {"rev-vdW-DF2_zero_point_change_to_the_top_eV": -0.03, "rev-vdW-DF2_prefactor_over_the_top_at_300_°C_per_s": "8.6e+12", "log10_rate_constant_per_s": {"rev-vdW-DF2": [8.4, 9.2, 9.8], "r²SCAN+rVV10": [8.3, 9.1, 9.7], "optB88-vdW": [8.5, 9.3, 9.9], "RPBE": [7.9, 8.8, 9.5], "range": [0.6, 0.5, 0.4], "range_without_RPBE": [0.2, 0.2, 0.2]}}, "backward": {"rev-vdW-DF2_zero_point_change_to_the_top_eV": 0.0, "rev-vdW-DF2_prefactor_over_the_top_at_300_°C_per_s": "2.3e+12", "log10_rate_constant_per_s": {"rev-vdW-DF2": [3.3, 4.9, 6.0], "r²SCAN+rVV10": [2.2, 4.0, 5.3], "optB88-vdW": [3.5, 5.0, 6.1], "RPBE": [2.6, 4.3, 5.5], "range": [1.3, 1.0, 0.8], "range_without_RPBE": [1.3, 1.0, 0.8]}}}, "in_rev-vdW-DF2": {"apart": {"cyclo[C(CH2CH3)(SiH2)CHCHCHCH]*": "Si to 1 Co and 2 Si; C to 1 Co and 1 Si (×2)", "(EtCp)*": "C to 1 Si; C to 1 Co and 1 Si (×2)", "SiH2*": "Si to 1 Co and 2 Si"}, "along_the_path": {"before": {"eV_against_the_top_on_the_structures_mesh": -0.43, "parting_C8–Si9_Å": 1.99, "bonded": "Si to 1 Co and 2 Si; C to 1 Co and 1 Si (×2)"}, "top": {"eV_against_the_top_on_the_structures_mesh": 0.0, "parting_C8–Si9_Å": 2.73, "bonded": "Si to 1 Co and 2 Si; C to 1 Co and 1 Si (×2)"}, "after": {"eV_against_the_top_on_the_structures_mesh": -0.64, "parting_C8–Si9_Å": 4.96, "bonded": "Si to 1 Co and 2 Si; C to 1 Si"}}, "at_the_top": {"bonds_to_the_slab_Å": {"Si9–Co(s)": [2.24], "Si9–Si(s)": [2.45, 2.68], "C16–Si(s)": [2.18], "C16–Co(s)": [2.29], "C18–Co(s)": [2.31], "C18–Si(s)": [2.37]}, "own_bonds_Å": {"C1–C5": 1.52, "C5–C8": 1.52, "Si9–H10": 1.5, "Si9–H11": 1.5, "C8–C12": 1.43, "C12–C14": 1.38, "C14–C16": 1.46, "C8–C18": 1.46, "C16–C18": 1.51}, "bader_charge_e": -0.31, "bader_charges_e": {"C1": 0.02, "C5": 0.06, "C8": -0.12, "Si9": 1.46, "C12": -0.03, "C14": -0.07, "C16": -0.36, "C18": -0.24}, "work_function_eV": {"clean": 5.15, "with_it": 4.17}, "d_band_centre_of_the_bonded_atoms_when_clean_eV": -1.26, "largest_move_of_a_slab_atom_Å": 0.23, "wavenumbers_cm-1": "134i 67 81 96 105 129 146 156 204 239 255 278 335 412 479 543 583 590 602 633 737 753 786 842 865 885 889 902 916 982 1009 1045 1049 1075 1161 1197 1223 1252 1266 1320 1370 1385 1422 1438 1442 1449 2107 2129 2886 2946 2951 2994 3006 3020 3035 3101 3118", "structure_Å": "C1 0.00 0.00 3.42; H2 0.59 -0.34 2.55; H3 -1.06 -0.16 3.18; H4 0.25 -0.65 4.27; C5 0.28 1.46 3.77; H6 -0.33 1.73 4.65; H7 1.33 1.57 4.11; C8 -0.04 2.50 2.72; Si9 2.45 2.30 1.61; H10 2.40 0.92 2.18; H11 2.89 3.24 2.69; C12 0.11 3.90 2.99; H13 0.87 4.32 3.65; C14 -0.94 4.61 2.43; H15 -1.13 5.67 2.59; C16 -1.79 3.72 1.65; H17 -2.88 3.80 1.75; C18 -1.15 2.36 1.79; H19 -1.79 1.48 1.89; Co(s) 2.19 2.83 -0.56; Si(s) 0.34 1.67 0.08; Si(s) 4.21 1.73 0.00; Co(s) -1.53 2.83 -0.45; Si(s) -1.56 5.08 -0.04"}}, "run_times": ["a search for a fragment's poses with the learned potential PET-MAD (127 atoms): 1,121 s on 16 vCPUs (AMD EPYC).", "a search for a step's saddles with the learned potential PET-MAD (127 atoms): 2,359 s on 16 vCPUs (Intel Xeon).", "rev-vdW-DF2 search for a saddle and its ends in our DFT code, with the learned potential PET-MAD choosing the steps (127 atoms): 1,301 s on 16 vCPUs (AMD EPYC).", "rev-vdW-DF2 relaxation of a slab in our DFT code (108 atoms): 32 s on 16 vCPUs (AMD EPYC).", "rev-vdW-DF2 single point on a slab in our DFT code, with a search for lower electronic states, 3 runs (108 to 127 atoms): 27 to 418 s each on 16 vCPUs (AMD EPYC).", "r²SCAN+rVV10 single point on a slab in our DFT code, with a search for lower electronic states, 2 runs (108 to 127 atoms): 159 to 187 s each on 16 vCPUs (AMD EPYC).", "optB88-vdW single point on a slab in our DFT code, with a search for lower electronic states, 2 runs (108 to 127 atoms): 43 to 73 s each on 16 vCPUs (AMD EPYC).", "RPBE single point on a slab in our DFT code, with a search for lower electronic states, 2 runs (108 to 127 atoms): 38 to 59 s each on 16 vCPUs (AMD EPYC).", "searches for saddles and their ends with a learned potential, and not DFT (127 atoms): 10 s on one shared H100.", "rev-vdW-DF2 force constants of an adsorbate by finite differences in our DFT code, 4 runs (127 atoms): 478 to 1,839 s each on 16 vCPUs (AMD EPYC, Intel Xeon)."]}